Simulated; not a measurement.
{"fragment": "MoO(OH)Br2", "formula": "MoHO2Br2", "face": "Mo₅Si₃(110)", "about": "Part of a network of reactions for the thermal atomic layer deposition of Mo5Si3 on itself. The slab was cut from the crystal at rev-vdW-DF2's lattice (a = 9.661, c = 4.905 Å), and is 6.8 Å thick, with its lowest 39% of atoms held and Si outermost. In rev-vdW-DF2 it had the lowest surface energy of 18 endings of 3 low-index faces that aren't polar, each in its smallest cell, at chemical potentials midway between those of the film's equilibria with its two neighbouring solids. In rev-vdW-DF2's tests of this slab with Cl, CO and an adatom, a finer k-mesh than the energies' moved an energy of adsorption by up to 0.01 eV (0.7%), a wider cell (where the site was the same) by 0.010 eV (0.5%), and more held layers by 0.11 eV (5.8%), where the percentages are of those energies' mean size.", "method": "Plane-wave PAW DFT. rev-vdW-DF2 made the structures and vibrations, from starts that learned potentials proposed, and r²SCAN+rVV10, optB88-vdW and RPBE are single points on those structures. optB88-vdW is close kin to rev-vdW-DF2, so their agreement shows little, and RPBE has no dispersion, so it binds large fragments too weakly. A star marks what is adsorbed. Each fragment is alone in its cell on a clean face, where a film that grows is crowded and rough. Energies are electronic, with no zero-point energy unless they say so. The slab is Mo30Si24, with its lowest 21 atoms held, in a cell of 1.01 nm² by 22.5 Å, with a dipole correction. Its k-mesh is 2×2 shifted for structures and 3×3 for energies, which are extrapolated from a Gaussian smearing of 0.2 eV. Each energy had a search for lower electronic states. rev-vdW-DF2's also tested for a magnet, and the other methods have spin only where it found one. Free molecules and solids were relaxed in rev-vdW-DF2 too, in cells and meshes of their own, and each method has one cutoff for them and the slab. Atoms count as bonded within 1.22 times the sum of their covalent radii plus 0.1 Å, and hollows of different stacking aren't told apart. Wavenumbers are with the slab held still, so by the reduced mass the stretch of a bond to one of its atoms is too low, by up to about half where that atom is much the lighter.", "search": "The learned potential PET-MAD relaxed 112 starts, which were made by docking it at random sites. It then tried 96 changes to the lowest. Another learned potential relaxed 144 more starts. DFT relaxed 4 of the proposed structures.", "known_errors": ["Against 9 binding energies of H, O and small molecules on Ru, Rh and Ir, derived from measurements, the mean absolute error was 0.33 eV (29% of the mean size) in rev-vdW-DF2, 0.49 (43%) in r²SCAN+rVV10, 0.33 (29%) in optB88-vdW and 0.29 (25%) in RPBE. In rev-vdW-DF2, all of them were too strong. RPBE's error is mostly that of NH₃ and two alkanes, which it binds too weakly or not at all. In rev-vdW-DF2, 7 differences between them of over 0.2 eV (0.61 on average) were 25% off, and 100% had the right sign. So rev-vdW-DF2 missed our pass mark (0.2 eV and 25%, with differences under 50% off and 85% right in sign). Trends between faces are barely tested. No measured case had a halogen, a precursor or a large ligand, or was on Mo or a compound.", "In all 26 whole reactions that were checked against tabulated enthalpies (of metal halides, carbonyls and RuO₄), all four methods put the way from the gaseous precursor to the film too far uphill, by a mean 1.6 to 1.9 eV a molecule (47% to 57% of the mean size). Their spread doesn't show this error, and how it's shared among the steps is unknown.", "A random 75 early fragments were searched again, about three times as hard and from another seed. In rev-vdW-DF2 that found a state over 0.1 eV lower (3% of a mean formation energy) in 6 of them, by at most 0.8 eV. The larger ones among them had had about 50 to 65 starts on PET-MAD, where later ones have 112."], "first_starts_that_became_something_else_on_PET-MAD": {"MoO(OH)Br* + Br*": 27, "MoO(OH)* + 2 Br*": 6, "MoOBr2* + OH*": 5, "Mo(OH)Br2* + O*": 5, "others": 5}, "formation_energy_eV": {"reaction": "Mo(solid) + 2 HBr(g) + 2 H2O(g) → MoO(OH)Br2* + 2.5 H2(g)", "rev-vdW-DF2": -4.21, "r²SCAN+rVV10": -4.51, "optB88-vdW": -4.46, "RPBE": -2.61, "range": "1.90 eV, 48% of their mean size (0.30 eV without RPBE)", "signs": "agree"}, "in_rev-vdW-DF2": {"bonded": "Mo to 3 Mo and 3 Si; Br to 2 Mo; O to 1 Si; O to 2 Mo", "bonds_to_the_slab_Å": {"Mo1–Si(s)": [2.45, 2.47, 2.62], "Mo1–Mo(s)": [2.89, 3.05, 3.2], "Br2–Mo(s)": [2.64, 2.69], "O4–Si(s)": [1.75], "O6–Mo(s)": [1.99, 2.05]}, "own_bonds_Å": {"Mo1–Br2": 2.93, "Mo1–Br3": 2.49, "Mo1–O4": 2.29, "O4–H5": 0.98, "Mo1–O6": 2.15}, "bader_charge_e": -1.82, "bader_charges_e": {"Mo1": 0.88, "Br2": -0.42, "Br3": -0.48, "O4": -1.33, "H5": 0.58, "O6": -1.05}, "work_function_eV": {"clean": 4.92, "with_it": 5.23}, "d_band_centre_of_the_bonded_atoms_when_clean_eV": -0.34, "largest_move_of_a_slab_atom_Å": 0.28, "poses_and_their_eV_above_it_on_the_structures_mesh": [["Mo to 3 Mo and 3 Si; Br to 2 Mo; O to 1 Si; O to 2 Mo", 0.0], ["Mo to 3 Mo and 3 Si; Br to 2 Mo; O to 2 Mo; O to 1 Si", 0.27], ["Mo to 3 Mo and 3 Si; Br to 2 Mo (×2); O to 1 Si", 0.33]], "structure_Å": "Mo1 0.00 0.00 0.84; Br2 -0.84 2.76 1.38; Br3 0.71 -0.51 3.17; O4 -2.09 -0.21 1.74; H5 -2.03 -0.95 2.37; O6 2.11 -0.12 0.44; Mo(s) -0.82 -0.61 -2.04; Si(s) 0.69 1.33 -1.09; Mo(s) -1.92 1.90 -0.87; Mo(s) 1.72 -1.53 -0.90; Si(s) -2.44 -0.56 0.06; Si(s) -0.66 -2.24 0.06; Mo(s) -0.07 3.88 -0.94; Mo(s) 3.53 0.52 -0.89"}, "doubts": ["Some of these results are doubtful; see the notes after them."], "notes_on_the_results": {"doubts": ["In DFT 1 of its 4 starts didn't stay whole, and the lowest of those became MoOBr2* + OH*, so this minimum may be a high and short-lived one, whose energy is no guide to how strongly the face binds it."]}, "run_times": ["a search for a fragment's poses with the learned potential PET-MAD (60 atoms): 916 s on 16 vCPUs (Intel Xeon).", "relaxations with a learned potential, and not DFT (60 atoms): 29 s on one shared H100.", "rev-vdW-DF2 relaxation of a slab, 5 runs (54 to 60 atoms): 20 to 238 s each on 16 vCPUs (AMD EPYC, Intel Xeon).", "rev-vdW-DF2 single point on a slab, with a search for lower electronic states, 3 runs (54 to 60 atoms): 14 to 221 s each on 16 vCPUs (AMD EPYC, Intel Xeon).", "r²SCAN+rVV10 single point on a slab, with a search for lower electronic states, 2 runs (54 to 60 atoms): 99 to 105 s each on 16 vCPUs (AMD EPYC, Intel Xeon).", "optB88-vdW single point on a slab, with a search for lower electronic states, 2 runs (54 to 60 atoms): 19 to 111 s each on 16 vCPUs (AMD EPYC, Intel Xeon).", "RPBE single point on a slab, with a search for lower electronic states, 2 runs (54 to 60 atoms): 16 to 22 s each on 16 vCPUs (AMD EPYC, Intel Xeon).", "rev-vdW-DF2 force constants of an adsorbate by finite differences in the DFT code (60 atoms): 327 s on 16 vCPUs (Intel Xeon)."]}